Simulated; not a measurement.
{"formula": "Y2TeS2", "space_group": "P-3m1", "property": "refractive index and optical absorption", "method": {"name": "r²SCAN+rVV10 by independent particles, moved to HSE06's gap, without excitons, local fields, phonons or spin–orbit coupling", "program": "dft", "known_error": "In our tests on 54 crystals with direct gaps over 1.2 eV, it missed the refractive index measured below the gap by 3% on average, while Abbe numbers were about a quarter too high, and absorption near the edge was often only half the measured."}, "notes": ["If p, d or f levels of Te form a band edge, spin–orbit coupling mixes them, which can shrink the spread between polarisations.", "The onsets share the error of HSE06's gap. In our tests on 150 semiconductors to which it gave 1 to 4 eV, HSE06 missed the measured gap by 0.3 eV on average, and was up to about 1 eV too narrow in ionic ones.", "The remaining notes are on the crystal's structure and ground state.", "The gap in r²SCAN+rVV10 is typically 20 to 30% too narrow, by our tests."], "caution": "Some of these results are doubtful; see the notes after them.", "values": {"refractive_index_at_long_wavelengths": 2.62, "electronic_permittivity": 6.85, "refractive_index_at_589_nm": 2.82, "refractive_index_at_589_nm_by_polarisation": {"across c": 2.84, "along c": 2.78}, "birefringence_at_long_wavelengths": 0.03, "birefringence_at_589_nm": 0.051, "abbe_number": null, "onset_of_direct_absorption_at_1_per_μm_eV": 2.99, "onset_above_band_gap_eV": 0.57, "onset_of_direct_absorption_at_10_per_μm_eV": 3.36, "direct_absorption_at_589_nm_per_μm": 0, "efficiency_of_an_ideal_solar_cell_0.5_μm_thick_by_direct_absorption_percent": 3.9}, "structure": {"cell": {"a": 4.461, "c": 7.632}, "sites": [["Y", "2d", "1/3", "2/3", 0.2679], ["Te", "1a", 0, 0, 0], ["S", "2d", "1/3", "2/3", 0.6344]], "relaxed_in": "r²SCAN+rVV10", "starting_structure": "a calculated one from the Open Quantum Materials Database"}, "ground_state": {"method": "r²SCAN+rVV10", "program": "dft", "energy_above_hull_meV_per_atom": 17, "magnetic_order": "none"}, "notes_on_the_results": {"notes": ["Every transition is moved up by 0.53 eV, which makes the least direct gap 2.87 eV, as in HSE06. The band gap in HSE06 is 2.43 eV, and without phonons nothing is absorbed between the two.", "The transition across r²SCAN+rVV10's least direct gap, at Γ, is allowed: its Kane energy 2|p|²/m is 1.71 eV, as a mean over polarisations (2.6 across c and 0.00 along c). That is summed over the 2 transitions within about 0.03 eV of the lowest.", "Some polarisation reaches 1 per μm at 2.95 eV, and at 3.22 eV all of them do, a spread of 0.27 eV. By axis, it is first reached at 2.95 eV across c and 3.22 eV along c.", "Up to 10 eV, the mean ε₂, smoothed by 0.1 eV, has peaks of 9.3 at 4.1 eV and 12 at 5.4 eV.", "The mean index rises by 0.1854 from 656 to 486 nm, for an Abbe number of 9.8, which doesn't count, since with phonons the crystal would absorb some of that light across its indirect gap.", "Sunlight (AM1.5G) offers 7.2 mA/cm² above the band gap of 2.43 eV, of which a film 500 nm thick on a mirror, with no reflection at its front, absorbs 2.0 by direct transitions. With only the radiative loss of a perfect absorber with that gap, a film's efficiency would be 3.9%. With so indirect a gap a real film also absorbs with a phonon's help, as silicon does, and could be far more efficient.", "Spin–orbit coupling, which is left out, narrows the least direct gap by 0.11 eV, and may move the onsets by as much."]}, "run_times": {"this_property": ["HSE06 single point with band energies (5 atoms, 75 k-points, bands at 3 k-points): 10 s on 16 vCPUs (AMD EPYC).", "r²SCAN+rVV10 single point with independent-particle optics (5 atoms, 196 k-points, 60 bands, k·p interpolation between the k-points): 26 s on 4 vCPUs (AMD EPYC).", "r²SCAN+rVV10 single point with independent-particle optics (5 atoms, 196 k-points, 1 k-point for the optics, 20 empty bands): 10 s on 4 vCPUs (AMD EPYC).", "Together these used 5.1 vCPU-minutes."]}}